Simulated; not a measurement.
{"formula": "Na2S", "space_group": "Fm-3m", "property": "relaxed structure and ground state", "method": {"name": "AM05", "program": "VASP 6.6.1", "in_general": "The crystal is relaxed with density functional theory in VASP, a plane-wave PAW code, using AM05, a GGA functional, with spin. DFT starts from a learned potential's guess (PET-MAD or PET-OMat) where that lies near the starting structure, and from the starting structure too where the guess goes far. A few collinear magnetic orders are tried wherever a moment survives, and the relaxation keeps the starting symmetry unless such an order lowers it. All this is at 0 K, for perfectly ordered crystals, without zero-point energy, spin–orbit coupling, a Hubbard U or long-range dispersion forces. VASP gives the energies, forces and stresses, and our own optimiser moves the atoms and the cell, with the stress corrected for the finite cutoff."}, "structure": {"cell": {"a": 6.552}, "sites": [["Na", "8c", 0.25, 0.25, 0.25], ["S", "4a", 0, 0, 0]], "relaxed_in": "AM05", "starting_structure": "a measured one from the Crystallography Open Database", "before_relaxation": {"space_group": "Fm-3m", "cell": {"a": 6.547}, "sites": [["Na", "8c", 0.25, 0.25, 0.25], ["S", "4a", 0, 0, 0]]}}, "values": {"volume_Å3_per_atom": 23.44, "density_g_per_cm3": 1.84, "band_gap_eV": 2.52, "least_direct_gap_eV": 2.52, "magnetic_order": "none"}, "measured": ["Measured at an unlisted temperature: a = 6.547 Å (Bonneau et al., Inorganic Chemistry 31, 2127, 1992; COD 4344366). The relaxed volume is 0.2% larger."], "notes_on_the_results": {"notes": ["Relaxed Na₂S: space group Fm-3m, 3 atoms in the primitive cell, 23.44 Å³ per atom, 1.84 g/cm³", "Neighbours: Na has 4 S at 2.84 Å [NaS₄ tetrahedron]. S has 8 Na at 2.84 Å [SNa₈ cube]. The shortest Na–Na distance is 3.28 Å.", "Elemental S couldn't be calculated in AM05, so there is no formation energy.", "Magnetism: no moments survive from a start with parallel spins.", "Band gap (AM05): 2.52 eV, direct, at Γ."]}, "run_times": {"this_calculation": ["VASP, AM05 single point, 2 runs (3 atoms): 7 s (4×4×4 k-mesh, spin-polarised, light settings) and 15 s (7×7×7 k-mesh) on 16 vCPUs (AMD EPYC).", "The learned potential PET-OMat, finite-difference Hessian to precondition DFT's relaxation (3 atoms): 13 s on 4 vCPUs (AMD EPYC).", "VASP, AM05 relaxation (3 atoms, 4×4×4 k-mesh, 2 steps): 10 s on 16 vCPUs (Intel Xeon).", "VASP, AM05 single point with band energies (3 atoms, 5×5×5 k-mesh, bands at 56 k-points): 12 s on 16 vCPUs (AMD EPYC).", "Together these used 13 vCPU-minutes."]}}